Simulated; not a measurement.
{"formula": "Pd9Zn2Bi", "space_group": "P4/mmm", "property": "Bader charges", "method": {"name": "r²SCAN, with Bader's analysis of the density", "program": "our DFT code", "known_error": "In our tests on over 100 crystals, our DFT code's and VASP's mean charges of an element differed by 0.01 e in the median, and by about 0.3 e at most, in perchlorates, where our DFT code's match a calculation with all the electrons."}, "notes": ["Sites are numbered by element in the order of the structure's list, and are given only where an element's atoms differ by 0.05 e or more.", "A Bader charge is not an oxidation state: in a salt it's usually smaller, and in an alloy it also counts how the atoms share the space.", "Our own script averages the atoms' charges, and gives any maximum of the density on a bond between two like atoms of a non-metal or metalloid to those atoms.", "Electrons between the atoms, as in an electride, count as an atom's unless the density has a maximum there.", "The values leave out spin–orbit coupling."], "structure": {"cell": {"a": 3.977, "c": 11.709}, "sites": [["Pd", "1a", 0, 0, 0], ["Pd", "2e", 0, 0.5, 0.5], ["Pd", "2g", 0, 0, 0.3404], ["Pd", "4i", 0, 0.5, 0.1816], ["Zn", "2h", 0.5, 0.5, 0.3434], ["Bi", "1c", 0.5, 0.5, 0]], "relaxed_in": "r²SCAN", "starting_structure": "a calculated one from the Alexandria database"}, "values": {"mean_charges_e": {"Pd": -0.21, "Zn": 0.57, "Bi": 0.72}, "charges_of_unlike_sites_e": {"Pd1": -0.27, "Pd2": -0.21, "Pd3": -0.17, "Pd4": -0.21}, "mean_basin_volumes_Å3": {"Pd": 16.0, "Zn": 11.3, "Bi": 18.2}}, "ground_state": {"method": "r²SCAN", "program": "our DFT code", "energy_above_hull_meV_per_atom": 44, "magnetic_order": "none"}, "run_times": {"this_property": ["Our DFT code, r²SCAN single point with Bader charges (12 atoms, 486 k-points): 35 s on 4 vCPUs (AMD EPYC)."]}}